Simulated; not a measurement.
{"formula": "YCo2GaC", "space_group": "Cmcm", "property": "orbital make-up of the electronic states", "method": {"name": "r²SCAN, with Löwdin's projections of the states", "program": "our DFT code", "known_error": "In our tests on 61 crystals, our DFT code and VASP agreed within 0.05 eV on a centre and 1 point on a share nine times in ten, but another choice of orbitals often changes a share by 10 to 60% of itself, and typically moves a centre by 0.1 eV, or by 0.3 for an early metal's d and 0.7 for a metal's p."}, "notes": ["Our DFT code projects the states on free atoms' orbitals, made orthogonal by Löwdin's method, and our own script averages over energy, so counts and shares are approximate.", "A shell's centre is the mean energy of the middle 80% of its filled states, over all its element's atoms, and its marks are the means around their 10% and 90% points. Its count includes its share of the bonds, so a formally empty shell has one too.", "Energies are from the Fermi level, and states are counted down to −12 eV, or −17 for Y 4d, Ga 4s, Ga 4p and C 2p. A shell may have gaps between its marks, so its centre is a mean and needn't be a level. Weight in a distant band can pull a mark far out, and the centre too.", "Densities of states are of both spins, and are converged to about 5%, except beside narrow peaks and in dips. Those at the Fermi level are averaged over about 0.1 eV, so beside a steep edge they take in its tail.", "The rest of the states lies in shells that aren't named, such as most elements' outer s, or in no orbital, as between the atoms. Most metals' empty p shells aren't projected on, so their neighbours' counts and shares take in part of that weight.", "The d shell of Y is wide enough to take in part of the neighbours' states, so its weight in the filled states and at the Fermi level can be too high.", "The remaining notes are on the crystal's structure and ground state.", "r²SCAN puts the magnetic metals Cr, Fe and Co too low in energy beside many of their compounds, so one that has been made can seem unstable, most of all where that element is among its competing phases."], "caution": "The crystal's structure or ground state is in some doubt; see the notes after the results.", "structure": {"cell": {"a": 3.804, "b": 10.524, "c": 6.824}, "sites": [["Y", "4c", 0, 0.4485, 0.25], ["Co", "8f", 0, 0.1602, 0.0617], ["Ga", "4c", 0, 0.7294, 0.25], ["C", "4a", 0, 0, 0]], "relaxed_in": "r²SCAN", "starting_structure": "a calculated one from the Alexandria database"}, "values": {"filled_shells": {"Y 4d": {"electrons_per_atom": 2.1, "centre_eV": null, "lower_mark_eV": null, "upper_mark_eV": -0.5}, "Co 3d": {"electrons_per_atom": 7.8, "centre_eV": -2.04, "lower_mark_eV": -4.3, "upper_mark_eV": -0.6}, "Ga 4s": {"electrons_per_atom": 1.2, "centre_eV": -7.06, "lower_mark_eV": -8.3, "upper_mark_eV": -3.6}, "Ga 4p": {"electrons_per_atom": 2.5, "centre_eV": -2.88, "lower_mark_eV": -5.5, "upper_mark_eV": -0.8}, "C 2p": {"electrons_per_atom": 3.2, "centre_eV": -4.04, "lower_mark_eV": -5.1, "upper_mark_eV": -1.6}}, "states_at_the_fermi_level_per_eV_per_atom": 0.53, "mean_states_per_eV_per_atom_in_ranges_from_the_fermi_level": {"−1.5 to 0 eV": 1.0, "−0.3 to 0 eV": 0.68, "0 to 0.3 eV": 0.46, "0 to 1.5 eV": 0.53}, "shares_at_the_fermi_level_percent": {"Co 3d": 61, "Y 4d": 15, "Ga 4p": 9, "C 2p": 9, "Ga 4s": 1, "the rest": 5}, "states_at_the_fermi_level_per_eV_per_atom_of_its_element": {"Y 4d": 0.39, "Co 3d": 0.82, "Ga 4s": 0.029, "Ga 4p": 0.24, "C 2p": 0.24}}, "ground_state": {"method": "r²SCAN", "program": "our DFT code", "energy_above_hull_meV_per_atom": 39, "magnetic_order": "antiferromagnetic"}, "notes_on_the_results": {"notes": ["Part of Y 4d lies far down, among the s bands, which pull its lower mark down to −9.1 eV, and can pull its centre too, which comes out at −3.15 eV, so neither is given as a value.", "Within 1.5 eV of the Fermi level the density of states, per eV and atom and averaged over about 0.1 eV, is highest (1.44) at the lower end of that range. Within 1.5 eV of the Fermi level it is lowest (0.35) at +0.55 eV.", "The remaining notes are on the crystal's structure and ground state.", "DFT often gives a metal weak moments that the real one lacks, so this one's may not be real."]}, "run_times": {"this_property": ["Our DFT code, r²SCAN single point with density of states (20 atoms, 180 k-points, 1,190-point k-mesh for the density of states, spin-polarised): 80 s on 16 vCPUs (AMD EPYC)."]}}